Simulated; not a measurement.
{"film": "amorphous In–Zn oxide (In:Zn = 1:1)", "defect": "one added H", "method": "Plane-wave PAW DFT in VASP 6.6.1, with the potentials In_d, Ga_d_GW, Zn, O and H, at 450 eV, in a periodic amorphous cell of about 72 metal atoms, made self-consistent at the one k-point (¼, ¼, ¼). Each run begins with a rough one in PBEsol, which in a charged cell gives a BRMIX warning, as it starts from neutral atoms. Every run is a single point at a structure that r²SCAN relaxed in our DFT code, in a cell that a learned potential had quenched. A defect's structure is a minimum from a search about one site. It needn't be the lowest there, nor its charge the stable one. The cell has one defect for about 100 O, and a uniform background cancels any charge. Its O are matched to the perfect film's by the least movement, which also names any vacant site, and a distance from the defect is from the nearest of that site and its H. r²SCAN and LAK are meta-GGAs, and HSE06 is a screened hybrid. A quadrupole coupling, as NMR sees it, is C_Q = eQV_zz/h, where V_zz is the largest principal value in size of the electric field gradient at the nucleus, with the atoms at rest and no spin. η is that tensor's asymmetry, from 0 to 1, and near 1 the sign of C_Q means little. Q is 2.85783 for ²H, −25.58 for ¹⁷O, 772 for ¹¹⁵In, 107 for ⁷¹Ga and 122 for ⁶⁷Zn, in mb (Pyykkö, Mol. Phys. 116, 1328, 2018), the last good to 8%. The cores are frozen, so their polarisation is left out. The atoms described are any H, any hydroxyl's O, the nearest metal to any H on metal and, where electrons are trapped, the nearby metal or pair of metals whose spheres gain most s electrons in r²SCAN. Beside an H, those must also match the metals that hold the electrons in our DFT code. If that leaves no O or no metal, the most changed one is added, which is that within 4 Å whose 1s level the defect moves most, up or down. In, Ga and Zn count as bonded to O within 2.65, 2.35 and 2.5 Å, and to H within 2.45, 2.2 and 2.25, and H to O within 1.3.", "film's_making": "The film is modelled by 7 cubic, periodic and stoichiometric cells of 162 atoms, with no surface and no hydrogen of their own. A learned potential cooled each from a melt, at 10 K/ps from 1,900 to 700 K, at no pressure. 5 more of this film's cells were dropped for beginning to crystallise. r²SCAN relaxed the cells to zero pressure, though a cube keeps a shear stress of about 1 GPa, and aged them: it put a vacancy (neutral, and +2) or a proton at each O, or a hydride beside each metal atom, relaxed, undid that and relaxed again, and kept any form that was over 0.04 eV lower with no O–O or metal–metal bond. A wider search can still find lower ones. A sputtered or ALD film isn't made so, and its structure may differ.", "known_errors": "Against PySCF's r²SCAN with all electrons in 11 small molecules, the gradients at In, Ga and Zn were on average 10 to 12% too small with the usual potentials, and 2 to 4% with semicore ones, which free the next s and p shells. With either they were about 4% too small at O, and 3% too large at H. In four cells of amorphous InGaZnO₄, semicore potentials raised In's by 10%, Ga's by 9% and Zn's by 4%. No value here is corrected for that. In five defects' cells with the usual potentials, a cutoff of 600 eV or four k-points moved an element's in r²SCAN by under 1% on average. No larger cell was tried, and no second code has repeated a film.", "lab_check": "Against seven measured couplings of Zn, Ga and O in crystalline oxides and hydroxides, r²SCAN's median miss was 20%, which misses our bar of 15%, LAK's 20% and HSE06's 18%. r²SCAN's were 20 to 26% too small at three Ga, 43% at the one Zn, and up to 17% too large at three O. With semicore potentials, which we tried afterwards, its median miss was 18%. We found none at In or H, or in a film.", "series": "Quadrupole couplings: added H atoms in amorphous In–Zn oxide (In:Zn = 1:1)", "cell": {"name": "cell 6, site 132", "atoms_with_no_defect": "In36 Zn36 O90", "side_Å": 12.78, "film's_density_g/cm³": 6.32}, "charge": "−1", "hydrogen_is": "a hydroxyl", "atoms_within_4_Å_of_the_defect_or_described_below,_by_their_numbers_in_this_cell,_xyz_in_Å": "H 162: 0.00 0.00 0.00; O 150: -0.57 0.47 -0.65; O 138: 1.33 -0.55 1.11; Zn 38: -1.31 2.10 0.04; Zn 46: -1.31 -0.35 -2.24; Zn 37: 2.60 -0.40 -0.35; O 127: 1.73 2.15 0.46; O 132: -1.59 1.29 1.98; In 8: 1.29 1.20 2.34; Zn 55: -1.87 -2.58 -0.03; O 99: -0.04 -3.20 0.06; In 27: 0.97 -2.42 1.91; In 33: 1.33 2.42 -1.83; O 146: 2.57 0.63 -2.02; O 75: 0.27 -1.39 -3.04; Zn 70: 0.73 -2.87 -1.75; O 141: -2.66 -1.64 1.50; In 31: -1.66 -0.49 3.11; O 97: 2.57 -2.22 -1.21; O 112: -2.31 -2.00 -1.96; Zn 50: 2.17 -0.96 -2.97; O 155: -2.46 1.20 -2.77; Zn 51: -1.21 2.73 -2.78", "about_this_form": ["In r²SCAN this form's highest filled level lies over the conduction edge or within 0.3 eV of it, so in a larger cell the band may take its electrons.", "Its H is bonded as at charge +1, and metals nearby trap the two further electrons. Except in Ga-rich films with no In, such forms nearly always lie over their site's form at +1 in HSE06, even with the Fermi level at the conduction edge."], "nuclei": [{"nucleus": "²H of atom 162", "is": "a hydroxyl's H", "neighbours_(and_how_many_O_each_metal_has)": "nearest O at 0.980 and 1.82 Å; its O has Zn at 1.93 Å (4 O), Zn at 1.94 Å (4 O)", "C_Q_MHz": {"r²SCAN": 0.243, "LAK": 0.243, "HSE06": 0.245}, "η": {"r²SCAN": 0.08, "LAK": 0.08, "HSE06": 0.08}}, {"nucleus": "¹⁷O of atom 150", "is": "a hydroxyl's O", "neighbours_(and_how_many_O_each_metal_has)": "Zn at 1.93 Å (4 O), Zn at 1.94 Å (4 O); H at 0.980 Å", "from_the_defect_Å": 0.98, "in_the_perfect_film": "Zn at 1.93 Å (4 O), Zn at 2.00 Å (4 O), Zn at 2.06 Å (4 O), In at 2.15 Å (6 O)", "moved_from_there_Å": 1.51, "in_the_perfect_film_in_r²SCAN": {"C_Q_MHz": 1.61, "η": 0.8}, "C_Q_MHz": {"r²SCAN": 6.2, "LAK": 6.06, "HSE06": 6.43}, "η": {"r²SCAN": 0.86, "LAK": 0.96, "HSE06": 0.84}}, {"nucleus": "¹¹⁵In of atom 33", "is": "a metal with a share of the trapped electrons", "neighbours": "O at 2.18, 2.21, 2.24 and 2.34 Å; nearest metal Zn at 2.72 Å", "from_the_defect_Å": 3.32, "in_the_perfect_film": "O at 2.14, 2.15, 2.15, 2.16, 2.24 and 2.29 Å; nearest metal Zn at 3.04 Å", "moved_from_there_Å": 0.34, "s_electrons_gained_in_r²SCAN": 0.13, "in_the_perfect_film_in_r²SCAN": {"C_Q_MHz": -77, "η": 0.26}, "C_Q_MHz": {"r²SCAN": -141, "LAK": -148, "HSE06": -154}, "η": {"r²SCAN": 0.85, "LAK": 0.76, "HSE06": 0.76}}, {"nucleus": "⁶⁷Zn of atom 51", "is": "a metal with a share of the trapped electrons", "neighbours": "O at 1.98, 2.02 and 2.10 Å; nearest metal In at 2.72 Å", "from_the_defect_Å": 4.08, "in_the_perfect_film": "O at 1.96, 1.97, 2.00 and 2.00 Å; nearest metal Zn at 2.91 Å", "moved_from_there_Å": 0.26, "s_electrons_gained_in_r²SCAN": 0.07, "in_the_perfect_film_in_r²SCAN": {"C_Q_MHz": 21.5, "η": 0.7}, "C_Q_MHz": {"r²SCAN": 15.1, "LAK": 16.2, "HSE06": 16.4}, "η": {"r²SCAN": 0.31, "LAK": 0.26, "HSE06": 0.24}}], "other_atoms_within_4_Å": {"columns": "the atom (and its neighbours), its distance from the defect in Å, C_Q in MHz in the perfect film in r²SCAN, the same here in r²SCAN, LAK and HSE06, and η here in r²SCAN", "rows": ["O 138 (In2Zn) 1.82 3.79 3.27 3.04 3.45 0.10", "Zn 38 (4 O) 2.48 -20.2 -25.8 -26.0 -26.8 0.56", "Zn 46 (4 O) 2.62 34.4 15.7 16.1 15.9 0.61", "Zn 37 (4 O) 2.66 20.3 14.6 14.8 14.9 0.95", "O 127 (In3Zn) 2.80 2.66 2.72 2.60 2.86 0.83", "O 132 (InZn3) 2.84 -2.53 2.85 2.68 2.99 0.92", "In 8 (5 O) 2.93 325 300 299 317 0.04", "Zn 55 (4 O) 3.18 17.6 19.8 20.2 20.1 0.48", "O 99 (In2Zn2) 3.20 2.56 2.50 2.35 2.61 0.64", "In 27 (5 O) 3.23 242 222 222 234 0.61", "O 146 (InZn3) 3.33 -1.68 -1.67 -1.55 -1.78 0.32", "O 75 (Zn4) 3.35 2.83 2.93 2.74 3.06 0.49", "Zn 70 (4 O) 3.44 13.4 14.0 14.3 14.3 0.13", "O 141 (In2Zn2) 3.47 -1.64 -1.74 -1.59 -1.82 0.76", "In 31 (6 O) 3.55 -110 -137 -136 -145 0.22", "O 97 (InZn3) 3.61 3.33 3.36 3.16 3.56 0.76", "O 112 (InZn3) 3.63 4.10 3.38 3.14 3.54 0.68", "Zn 50 (4 O) 3.80 34.5 34.9 35.6 35.4 0.39", "O 155 (In2Zn2) 3.89 1.97 -1.44 -1.41 -1.45 0.35"]}, "run_times": ["r²SCAN ground state, with core levels and field gradients, in VASP, 2 runs (162 to 163 atoms): 517 to 669 s each on 16 vCPUs (Intel Xeon).", "LAK ground state, with core levels and field gradients, in VASP (163 atoms): 539 s on 16 vCPUs (Intel Xeon).", "HSE06 ground state, with core levels and field gradients, in VASP (163 atoms): 2,678 s on 16 vCPUs (AMD EPYC)."]}